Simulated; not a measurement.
{"title": "On amorphous AlOF, HCOOH hands one HCOO to one Al atom, and leaves with one of the surface's halogen atoms", "sort": "barrier of a ligand exchange", "process": "A model of a step in thermal atomic layer etching. Materials and reagents are varied systematically, so this pair needn't be a known or workable etch.", "equation": "F* + HCOOH → HCOO* + HF", "notation": "A star marks what is bound to the surface. Each gas is the one written molecule, though some would condense or form dimers, as those of Al and Ga do strongly.", "surface": "amorphous AlOF. The reacting atom is one of the top Al atoms, chosen for its bonds to F. It starts with 4 F and 2 O as neighbours, of which 1 F is terminal. Only paths that hand the ligand to that atom were searched. A deeper search found a form 0.21 eV lower in r²SCAN+rVV10, from which no path was sought.", "series": [{"series": "On fluorides and fluorinated surfaces, HCOOH hands one HCOO to a metal atom, and leaves with one of the surface's halogen atoms", "what_changes": "the surface", "here": "amorphous AlOF"}, {"series": "On amorphous AlOF, HL hands one L to one Al atom, and leaves with one of the surface's halogen atoms", "what_changes": "the ligand L", "here": "HCOO"}], "method": {"slab": "The slab is the lowest of 16 melts that were quenched within about 25 ps by the learned potential PET-MAD with D3(BJ). Both its sides were relaxed in r²SCAN+rVV10 before its lowest atoms were held. For this record DFT relaxed all but the 50 held atoms of the slab's 108 (Al₃₆O₃₆F₃₆), in a periodic cell of 11.80 by 11.80 Å at 90° (1.39 nm²) that is 25 Å high.", "dft": "Plane-wave PAW DFT, with a cutoff of 570 eV (around which the plane waves fade out), the Γ point alone, Gaussian smearing of 0.02 eV and a dipole correction. Each gas is one molecule in a box, at the same cutoff. Structures were converged on r²SCAN+rVV10's own forces, to 0.03 eV/Å unless a doubt says otherwise, by our optimiser, in which a learned potential only chooses the next point. Each energy is then a single point with a search for lower electronic states, magnetic ones included. The values in HSE06-D3(BJ), rev-vdW-DF2, RPBE and ωB97M-V are such single points on r²SCAN+rVV10's structures, and not those methods' own minima or saddles. RPBE has no dispersion term, so can put a state that dispersion binds, as it does a large adsorbed molecule, far too high.", "search": "Paths were searched with the potential PET-MAD (PET-MAD-S 1.6, learned from r²SCAN without spin), with D3(BJ) added. From 30 choices of reacting atoms it relaxed 222 poses with the bonds half made, tried to climb from 44 of them to saddles, and drove the bonds from 20 other starts, and found 15 paths, repeats included. The choices were of these sorts: H goes to a terminal F of the same Al atom; H goes to a bridging F of the same Al atom; H goes to a terminal F that isn't bonded to that Al atom; H goes to a bridging F that isn't bonded to that Al atom. 3 of the lowest paths were then tried in DFT. The record gives one that runs downhill from the gas if there is one, and otherwise the lowest, preferring those without side reactions. Each saddle has a negative curvature in DFT, and was followed down on both sides. A lower path, or another reaction altogether, may exist. Any barrier between the gas and the path's start wasn't searched for in DFT. Where a path's products lie above its saddle, it was ranked mostly by their energy in the potential. The potential also searched for deeper bound states, from about 30 starts in which the ligand had already passed. In r²SCAN+rVV10, none had a rise to the products over 0.1 eV above the path's largest.", "zero_point_terms": "They are harmonic, from the vibrations of 12 atoms at and around the reacting bonds, with all the others held.", "warnings": "The optimiser's points go through the program's interface for dynamics, which can warn of a trajectory's energy whenever the search jumps to an unrelated structure. A real change of electronic state at a given structure shows against its single point, and is then listed as a doubt."}, "known_errors": ["This sort missed our check against the temperatures at which chlorosilanes begin to exchange Cl for F on fluoride powders, which tests only an order. Over 14 cases, the path's highest point over the free reagent in r²SCAN+rVV10 put 16 of 22 like pairs (73%) in the measured order, where the mark was 75% and chance gives 50%. No other reagent or sort of surface was tested. Si(CH₃)₄, which doesn't react, lay above SiCl₄ on 5 of the 5 fluorides that have both values, where the mark was 5 of 6. No single step's measured barrier was found.", "A search with twice the effort and another seed led DFT to a highest saddle or a product over 0.1 eV lower in 8 of 28 repeated cases (by up to 1.19 eV), and to another sort of outcome in 3. On bare oxides alone, it found a lower one in 4 of 7. A finer k-mesh changed 14 cases' energies by 0.003 eV on average (0.4% of their mean size), and by at most 0.01.", "Molecules and crystals passed our check of the changes between like cases, against measured or tabulated enthalpies, which include the vibrations that these energies lack. r²SCAN+rVV10's mean errors, with their shares of the enthalpies' mean size, were 0.17 eV (5%) for 19 sublimations of halides, 0.10 eV (9%) for 13 gaseous dimers and adducts, 0.31 eV (33%) for 9 gas reactions that each exchange two to four F for Cl (half of it from InF₃ alone) and 0.33 eV (35%) for 4 reactions that form gaseous acetylacetonates. In the first two groups its values mostly lie above the enthalpies. On r²SCAN+rVV10's structures the four shares were 4, 8, 50 and 52% in HSE06-D3(BJ); 11, 10, 39 and 46% in rev-vdW-DF2; 43, 42, 41 and 53% in RPBE; 4, 5, 35 and 24% in ωB97M-V.", "Energies are electronic ones, extrapolated to no smearing, with no zero-point, thermal or entropy terms and no spin–orbit coupling. They hold for this slab and coverage, and the slab's size wasn't varied for this case."], "doubts": ["An amorphous surface has many unlike sites, and this is one site of one small model.", "Some of these results are doubtful; see the notes after them."], "reacting_bonds": {"site_and_mechanism": "H goes to a terminal F of the same Al atom", "bonds_to_form": ["O112–Al1", "H109–F51"], "bonds_to_break": ["H109–O110"], "bonds_free_to_break_or_stay": ["F51–Al1"]}, "outcome": "Two saddles were found on the path. The step's largest rise is from the adsorbed complex to the products apart.", "values": [{"quantity": "barrier", "definition": "The energy of saddle 2 less that of the adsorbed complex. It's the path's largest rise from a minimum to a later saddle. The path itself starts 0.98 eV above the latter, and no barrier between those two was calculated.", "eV": {"r²SCAN+rVV10": 2.25, "HSE06-D3(BJ)": 2.32, "rev-vdW-DF2": 2.32, "RPBE": 2.73, "ωB97M-V": 2.26}, "agreement": "The slab's 4 methods with dispersion span 0.07 eV, or 3% of r²SCAN+rVV10's value.", "zero_point_term_to_add_eV": {"r²SCAN+rVV10": -0.1}}, {"quantity": "saddle's energy from the gas", "definition": "The energy of saddle 2 less that of the reactants apart. It's negative where the saddle lies below the gas's level.", "eV": {"r²SCAN+rVV10": 0.27, "HSE06-D3(BJ)": 0.45, "rev-vdW-DF2": 0.47, "RPBE": 1.36, "ωB97M-V": 0.33}, "agreement": "The slab's 4 methods with dispersion agree on the sign, and span 0.20 eV, or 74% of r²SCAN+rVV10's value. RPBE, without dispersion, has the same sign as r²SCAN+rVV10.", "zero_point_term_to_add_eV": {"r²SCAN+rVV10": -0.04}}, {"quantity": "reverse barrier", "definition": "The energy of saddle 1 less that of intermediate 1. It's the largest such rise on the way back from the path's end. Another of the path's saddles or minima, which is less sure or has reacted further, would give 0.77 eV in HSE06-D3(BJ), 0.64 eV in rev-vdW-DF2 and 0.80 eV in RPBE.", "eV": {"r²SCAN+rVV10": 0.68, "HSE06-D3(BJ)": 0.61, "rev-vdW-DF2": 0.56, "RPBE": 0.21, "ωB97M-V": 0.65}, "agreement": "The slab's 4 methods with dispersion span 0.12 eV, or 18% of r²SCAN+rVV10's value.", "zero_point_term_to_add_eV": {"r²SCAN+rVV10": -0.03}}, {"quantity": "largest rise", "definition": "Each method's own largest rise from one state to a later one, between the reactants and the products, among the states that it calculated. In r²SCAN+rVV10 it's from the adsorbed complex to the products apart.", "eV": {"r²SCAN+rVV10": 3.4, "HSE06-D3(BJ)": 3.27, "rev-vdW-DF2": 3.16, "RPBE": 2.91, "ωB97M-V": 3.27}, "agreement": "The slab's 4 methods with dispersion span 0.24 eV, or 7% of r²SCAN+rVV10's value.", "zero_point_term_to_add_eV": {"r²SCAN+rVV10": -0.15}}, {"quantity": "adsorption energy", "definition": "The energy of the adsorbed complex less that of the reactants apart. It's negative where the gas binds, before it reacts. Only places near the reacting sites were searched.", "eV": {"r²SCAN+rVV10": -1.99, "HSE06-D3(BJ)": -1.87, "rev-vdW-DF2": -1.86, "RPBE": -1.37, "ωB97M-V": -1.93}, "agreement": "The slab's 4 methods with dispersion agree on the sign, and span 0.13 eV, or 7% of r²SCAN+rVV10's value. RPBE, without dispersion, has the same sign as r²SCAN+rVV10.", "zero_point_term_to_add_eV": {"r²SCAN+rVV10": 0.06}}, {"quantity": "reaction energy", "definition": "The energy of the products apart less that of the reactants apart. It's negative where the step releases energy. The surface after was relaxed from this path's end, and may not be in its lowest form.", "eV": {"r²SCAN+rVV10": 1.41, "HSE06-D3(BJ)": 1.4, "rev-vdW-DF2": 1.31, "RPBE": 1.54, "ωB97M-V": 1.35}, "agreement": "The slab's 4 methods with dispersion agree on the sign, and span 0.10 eV, or 7% of r²SCAN+rVV10's value. RPBE, without dispersion, has the same sign as r²SCAN+rVV10.", "zero_point_term_to_add_eV": {"r²SCAN+rVV10": -0.09}}, {"quantity": "reaction energy before anything leaves, with further reactions", "definition": "The energy of the path's end less that of the reactants apart. It isn't that of the equation as written, since other bonds have changed too (in the path's end, F56–H109 formed).", "eV": {"r²SCAN+rVV10": -0.38, "HSE06-D3(BJ)": -0.32, "rev-vdW-DF2": -0.17, "RPBE": 0.55, "ωB97M-V": -0.27}, "agreement": "The slab's 4 methods with dispersion agree on the sign, and span 0.21 eV, or 55% of r²SCAN+rVV10's value. RPBE, without dispersion, has the opposite sign to r²SCAN+rVV10.", "zero_point_term_to_add_eV": {"r²SCAN+rVV10": -0.02}}, {"quantity": "desorption energy of what leaves, with further reactions", "definition": "The energy of the products apart less that of the path's end. It includes the surface's relaxation afterwards, and no barrier to it was searched for. It isn't that of the equation as written, since other bonds have changed too (in the path's end, F56–H109 formed).", "eV": {"r²SCAN+rVV10": 1.79, "HSE06-D3(BJ)": 1.72, "rev-vdW-DF2": 1.47, "RPBE": 0.99, "ωB97M-V": 1.62}, "agreement": "The slab's 4 methods with dispersion agree on the sign, and span 0.32 eV, or 18% of r²SCAN+rVV10's value. RPBE, without dispersion, has the same sign as r²SCAN+rVV10.", "zero_point_term_to_add_eV": {"r²SCAN+rVV10": -0.07}}, {"quantity": "reaction energy once the surface has settled", "definition": "The same equation's energy, with the surface after in the lowest form that a separate search found for the ligand on that atom. It was relaxed by DFT, at a cutoff of 570 eV throughout, and no path to it was calculated. This record's doubts don't cover that form. It counts from the lower form of the starting surface, and not from the path's own. In that form, 1 of the surface's own O has changed site. That state's energy includes this, on which the methods can differ much. Any moves count from a rebuilt surface, 0.21 eV below the prepared one in r²SCAN+rVV10, in which the Al atom has 4 F and 2 O as neighbours. An O and an F have also traded sites about 5 Å from that atom, which gives 0.05 eV of that gain.", "eV": {"r²SCAN+rVV10": -0.73, "rev-vdW-DF2": -0.67, "RPBE": -0.41, "HSE06-D3(BJ)": -0.69, "ωB97M-V": -0.74}, "agreement": "The slab's 4 methods with dispersion agree on the sign, and span 0.07 eV, or 10% of r²SCAN+rVV10's value. RPBE, without dispersion, has the same sign as r²SCAN+rVV10."}], "rate_constants": {"about": "log₁₀ of rates in s⁻¹ over one saddle at one site, by harmonic transition-state theory. Each takes its method's energies, and r²SCAN+rVV10's quantum vibrations of the atoms that the zero-point terms cover, with those under 50 cm⁻¹ raised to that. The spread is that of the methods with dispersion. It isn't the whole error, since tunnelling, other paths, anharmonic motion and the other atoms' entropy are left out. None is given where a barrier is too low for the theory, or from a molecule that the method binds by under 3kT. They haven't been checked against measurements, and aren't rates of growth or etching.", "tables": [{"of": "From the adsorbed complex over saddle 2. The molecule can desorb instead, so this doesn't rank gases by how readily they react. The products lie above this saddle, so the whole step can be far slower.", "rates": [{"celsius": 150, "log10_per_second": {"r²SCAN+rVV10": -13.2, "HSE06-D3(BJ)": -14.0, "rev-vdW-DF2": -14.0, "RPBE": -18.9, "ωB97M-V": -13.3}, "spread_in_decades": 0.8}, {"celsius": 250, "log10_per_second": {"r²SCAN+rVV10": -8.2, "HSE06-D3(BJ)": -8.9, "rev-vdW-DF2": -8.9, "RPBE": -12.8, "ωB97M-V": -8.3}, "spread_in_decades": 0.7}, {"celsius": 350, "log10_per_second": {"r²SCAN+rVV10": -4.9, "HSE06-D3(BJ)": -5.4, "rev-vdW-DF2": -5.4, "RPBE": -8.7, "ωB97M-V": -4.9}, "spread_in_decades": 0.5}]}, {"of": "Backwards from intermediate 1 over saddle 1. The molecule can desorb instead, so this doesn't rank gases by how readily they react.", "rates": [{"celsius": 150, "log10_per_second": {"r²SCAN+rVV10": 5.6, "HSE06-D3(BJ)": 6.4, "rev-vdW-DF2": 7.0, "RPBE": 11.2, "ωB97M-V": 5.9}, "spread_in_decades": 1.4}, {"celsius": 250, "log10_per_second": {"r²SCAN+rVV10": 7.2, "HSE06-D3(BJ)": 7.8, "rev-vdW-DF2": 8.3, "RPBE": 11.6, "ωB97M-V": 7.4}, "spread_in_decades": 1.1}, {"celsius": 350, "log10_per_second": {"r²SCAN+rVV10": 8.2, "HSE06-D3(BJ)": 8.8, "rev-vdW-DF2": 9.1, "RPBE": 12.0, "ωB97M-V": 8.4}, "spread_in_decades": 0.9}]}]}, "states": {"about": "All of these are r²SCAN+rVV10's, unless a key names another method. An atom's number is its place in the cell, and a bonded neighbour is any atom within about 1.3 times the sum of the covalent radii, which at a saddle can be a mere contact. Energies count from the surface before the step, with any arriving gas far away. An imaginary wavenumber is from DFT's curvature along a direction that the optimiser's model gave, so its size is a lower limit. Stiff vibrations are the harmonic ones above 1300 cm⁻¹, of the atoms around the reacting bonds alone. A slab's gap and edges are those of the whole thin slab at its k-points, surface states and underside included, so they aren't the material's own. Where a molecule has no bound empty level, its LUMO is a state of its box. The dipole is the whole cell's, and is positive where its positive end is on top.", "in_order": [{"state": "the surface before the step", "is": "a minimum", "lengths_Å": {"F51–Al1": 1.69}, "bonded_neighbours_Å": {"Al1": "F51 1.69, F59 1.93, F38 1.98, F57 2.08, O92 1.82, O83 1.91", "F51": "Al1 1.69"}, "bader_charges_e": {"Al1": 2.63, "F51": -0.89}, "gap_eV": {"r²SCAN+rVV10": 4.65, "HSE06-D3(BJ)": 5.74}, "band_edges_from_the_vacuum_eV": {"r²SCAN+rVV10": {"highest_filled": -7.95, "lowest_empty": -3.31}, "HSE06-D3(BJ)": {"highest_filled": -8.81, "lowest_empty": -3.07}}, "dipole_e_Å": -0.02}, {"state": "the arriving gas", "is": "a molecule of CH₂O₂", "lengths_Å": {"H109–O110": 0.97}, "stiff_vibrations_per_cm": [1302, 1403, 1809, 3031, 3710], "bonded_neighbours_Å": {"H109": "O110 0.97", "O110": "H109 0.97, C111 1.34", "O112": "C111 1.20"}, "bader_charges_e": {"H109": 0.59, "O110": -1.15, "O112": -1.21}, "homo_lumo_gap_eV": {"r²SCAN+rVV10": 6.06, "HSE06-D3(BJ)": 7.47}}, {"state": "the adsorbed complex", "is": "a minimum off the path, the lowest that was found with the gas whole, which may lie at another site", "energy_eV": -1.99, "lengths_Å": {"H109–O110": 1.01, "O112–Al35": 1.82, "H109–F71": 1.51}, "stiff_vibrations_per_cm": [1419, 1443, 1688, 2929, 3118], "bonded_neighbours_Å": {"Al35": "O104 1.80, O112 1.82, O102 1.83, F37 1.81, F41 1.81", "F71": "Al34 1.71", "H109": "O110 1.01", "O110": "H109 1.01, C111 1.27", "O112": "C111 1.24, Al35 1.82"}, "bader_charges_e": {"Al35": 2.62, "F71": -0.87, "H109": 0.7, "O110": -1.21, "O112": -1.36, "sum over the atoms from the gas": 0.01}, "gap_eV": {"r²SCAN+rVV10": 3.95, "HSE06-D3(BJ)": 5.27}, "dipole_e_Å": 0.8, "other_bonds_since_the_reactants": "Al17–F54 and Al35–O112 formed, and Al35–F54 parted"}, {"state": "the path's start", "is": "a minimum", "energy_eV": -1.0, "lengths_Å": {"O112–Al1": 4.24, "H109–F51": 3.16, "H109–O110": 0.98, "F51–Al1": 1.7}, "other_bonds_since_the_reactants": "Al21–O112 formed"}, {"state": "saddle 1", "is": "a saddle", "energy_eV": -0.39, "lengths_Å": {"O112–Al1": 2.97, "H109–F51": 2.86, "H109–O110": 0.99, "F51–Al1": 1.73}, "angles_deg": {"F51–Al1–O112": 69, "O110–H109–F51": 111, "Al1–F51–H109": 123}, "imaginary_wavenumber_per_cm": 75, "stiff_vibrations_per_cm": [1372, 1422, 1765, 3022, 3408], "bonded_neighbours_Å": {"Al1": "F51 1.73, F59 1.90, F38 1.93, O92 1.83, O83 1.84", "F51": "Al1 1.73, Al30 2.31", "H109": "O110 0.99", "O110": "H109 0.99, C111 1.32", "O112": "C111 1.21"}, "bader_charges_e": {"Al1": 2.63, "F51": -0.9, "H109": 0.65, "O110": -1.2, "O112": -1.24}, "gap_eV": {"r²SCAN+rVV10": 3.96, "HSE06-D3(BJ)": 5.15}, "dipole_e_Å": 0.03, "other_bonds_since_the_reactants": "Al1–F57 parted"}, {"state": "intermediate 1", "is": "a minimum", "energy_eV": -1.06, "lengths_Å": {"O112–Al1": 1.86, "H109–F51": 2.72, "H109–O110": 1.01, "F51–Al1": 1.84}, "stiff_vibrations_per_cm": [1413, 1447, 1706, 2938, 3112], "bonded_neighbours_Å": {"Al1": "F51 1.84, F38 1.96, F59 2.01, O83 1.85, O112 1.86, O92 1.86", "F51": "Al1 1.84, Al30 2.00", "H109": "O110 1.01", "O110": "H109 1.01, C111 1.28", "O112": "C111 1.23, Al1 1.86"}, "bader_charges_e": {"Al1": 2.63, "F51": -0.91, "H109": 0.68, "O110": -1.21, "O112": -1.35}, "gap_eV": {"r²SCAN+rVV10": 4.48, "HSE06-D3(BJ)": 5.76}, "dipole_e_Å": 0.48, "other_bonds_since_the_reactants": "Al30–F51 formed, and Al1–F57 parted"}, {"state": "saddle 2", "is": "a saddle", "energy_eV": 0.27, "lengths_Å": {"O112–Al1": 1.9, "H109–F51": 1.03, "H109–O110": 1.85, "F51–Al1": 1.82}, "angles_deg": {"F51–Al1–O112": 96, "O110–H109–F51": 121, "Al1–F51–H109": 123}, "imaginary_wavenumber_per_cm": 614, "stiff_vibrations_per_cm": [1402, 1721, 2350, 3034], "bonded_neighbours_Å": {"Al1": "O92 1.77, O83 1.86, O112 1.90, F51 1.82, F38 1.92, F59 1.97", "F51": "H109 1.03, Al1 1.82", "H109": "F51 1.03", "O110": "C111 1.21", "O112": "C111 1.32, Al1 1.90, Al3 2.00"}, "bader_charges_e": {"Al1": 2.62, "F51": -0.84, "H109": 0.78, "O110": -1.21, "O112": -1.43}, "gap_eV": {"r²SCAN+rVV10": 4.73, "HSE06-D3(BJ)": 5.82}, "dipole_e_Å": 0.33, "other_bonds_since_the_reactants": "Al3–O112 formed, and Al1–F57 parted"}, {"state": "the path's end", "is": "a minimum", "energy_eV": -0.38, "lengths_Å": {"O112–Al1": 2.0, "H109–F51": 1.17, "H109–O110": 3.19, "F51–Al1": 1.75}, "stiff_vibrations_per_cm": [1406, 1656, 1808, 3024], "bonded_neighbours_Å": {"Al1": "F51 1.75, F38 1.92, F59 1.93, O92 1.78, O83 1.91, O112 2.00", "F51": "H109 1.17, Al1 1.75", "H109": "F56 1.10, F51 1.17", "O110": "C111 1.19", "O112": "C111 1.36, Al3 1.82, Al1 2.00"}, "bader_charges_e": {"Al1": 2.63, "F51": -0.83, "H109": 0.75, "O110": -1.19, "O112": -1.45}, "gap_eV": {"r²SCAN+rVV10": 4.74, "HSE06-D3(BJ)": 5.84}, "dipole_e_Å": 0.15, "other_bonds_since_the_reactants": "Al3–O112, Al17–F57 and F56–H109 formed, and Al1–F57 and Al3–F57 parted"}, {"state": "the surface after the step", "is": "a minimum", "lengths_Å": {"O112–Al1": 2.05}, "stiff_vibrations_per_cm": [1387, 1793, 3022], "bonded_neighbours_Å": {"Al1": "O92 1.84, O83 1.87, O112 2.05, F38 1.90, F59 1.92, F56 2.03", "O110": "C111 1.20", "O112": "C111 1.35, Al3 1.87, Al1 2.05"}, "bader_charges_e": {"Al1": 2.63, "O110": -1.2, "O112": -1.45}, "gap_eV": {"r²SCAN+rVV10": 4.55, "HSE06-D3(BJ)": 5.61}, "band_edges_from_the_vacuum_eV": {"r²SCAN+rVV10": {"highest_filled": -7.63, "lowest_empty": -3.07}, "HSE06-D3(BJ)": {"highest_filled": -8.48, "lowest_empty": -2.86}}, "dipole_e_Å": 0.26, "other_bonds_since_the_reactants": "Al1–F56, Al3–O112 and Al17–F57 formed, and Al1–F57 and Al3–F57 parted"}, {"state": "the leaving gas", "is": "a molecule of HF", "lengths_Å": {"H109–F51": 0.92}, "stiff_vibrations_per_cm": [4093], "bonded_neighbours_Å": {"F51": "H109 0.92", "H109": "F51 0.92"}, "bader_charges_e": {"F51": -0.72, "H109": 0.72}, "homo_lumo_gap_eV": {"r²SCAN+rVV10": 9.74, "HSE06-D3(BJ)": 10.74}}]}, "structures": {"about": "Positions in Å of the reacting groups and the atoms that hold them, with the vacuum along +z. The minima and saddles are r²SCAN+rVV10's. The slab is periodic in its plane, so two bonded atoms may be printed a cell apart.", "the path's start": "Al1 8.38 4.39 13.20; Al3 8.22 7.28 13.64; Al21 5.46 6.01 13.60; Al30 7.51 0.58 14.23; F38 10.29 4.69 13.22; F51 8.63 2.90 13.98; F56 7.52 1.28 15.73; F57 8.66 5.97 14.70; F59 6.62 4.66 13.89; O83 7.52 3.69 11.68; O92 8.30 5.94 12.29; H109 6.02 3.77 15.54; O110 5.65 3.99 16.42; C111 5.29 5.24 16.49; O112 5.29 6.06 15.58; H113 4.95 5.51 17.49", "saddle 1": "Al1 8.33 4.30 13.19; Al3 8.25 7.33 13.69; Al21 5.50 6.03 13.45; Al30 7.55 0.66 14.19; F38 10.23 4.60 13.24; F51 8.55 2.71 13.84; F56 7.73 1.14 15.78; F57 9.07 6.35 14.76; F59 6.63 4.76 13.92; O83 7.48 3.69 11.67; O92 8.28 5.93 12.35; H109 8.73 2.17 16.64; O110 9.34 2.81 17.09; C111 8.90 4.02 16.82; O112 7.94 4.28 16.13; H113 9.54 4.79 17.30", "saddle 2": "Al1 8.31 4.44 13.24; Al3 8.44 7.24 13.77; Al21 5.48 5.99 13.42; Al30 7.45 0.35 14.14; F38 10.22 4.56 13.21; F51 8.63 2.86 14.08; F56 7.72 1.31 15.51; F57 10.15 7.21 14.13; F59 6.43 4.57 13.82; O83 7.53 3.68 11.73; O92 8.31 5.97 12.34; H109 8.28 2.64 15.02; O110 8.24 3.93 16.35; C111 8.35 5.10 16.05; O112 8.42 5.52 14.80; H113 8.39 5.90 16.79", "the path's end": "Al1 8.31 4.53 13.32; Al3 8.13 7.33 13.65; Al21 5.40 5.98 13.41; Al30 7.50 0.28 14.04; F38 10.22 4.67 13.16; F51 8.63 3.11 14.29; F56 7.74 1.38 15.41; F57 10.62 8.95 14.92; F59 6.50 4.73 13.96; O83 7.51 3.70 11.80; O92 8.19 6.00 12.31; H109 8.15 2.32 15.00; O110 9.34 4.84 16.53; C111 9.16 5.88 15.96; O112 8.64 5.94 14.71; H113 9.40 6.88 16.35"}, "notes_on_the_results": {"doubts": ["The path's start lies 0.98 eV above the adsorbed complex. No path up to it was converged, so a higher saddle may lie there.", "By the adsorbed complex, Al17–F54 formed too. The equation doesn't show that, and the energies include it.", "By the path's end, F56–H109 formed too. The equation doesn't show that, and the energies include it.", "In the adsorbed complex, from which the barrier counts, the gas is bonded to Al35 and not to the reacting site. It binds there by 1.99 eV in r²SCAN+rVV10, so much of that value may be its release, and not the reaction's own barrier.", "This path leaves the surface 2.35 eV above its lowest form, so its reaction energy, and any rise to its products, overstate what the exchange has to cost from this start."]}, "run_times": ["search for a molecule's low forms with the learned potential OrbMol-v2, 2 runs (2 to 5 atoms): 11 to 16 s each on 8 vCPUs (AMD EPYC).", "search for the step's paths with the learned potential PET-MAD and D3(BJ) (113 atoms): 9,136 s on 16 vCPUs (AMD EPYC).", "r²SCAN+rVV10 relaxation, with the learned potential PET-MAD choosing the steps, 16 runs (108 to 113 atoms): 45 to 246 s each on 16 vCPUs (AMD EPYC, Intel Xeon, Intel Xeon 6975P-C).", "r²SCAN+rVV10 single point, with a search for lower electronic states, 21 runs (108 to 113 atoms): 50 to 262 s each on 16 vCPUs (AMD EPYC, AMD EPYC 9755, Intel Xeon).", "r²SCAN+rVV10 relaxation of a molecule in the DFT code, with the learned potential PET-MAD choosing the steps, 3 runs (2 to 5 atoms): 15 to 20 s each on 8 vCPUs (AMD EPYC).", "r²SCAN+rVV10 single point of a molecule in the DFT code, with a search for lower electronic states, 5 runs (2 to 5 atoms): 14 to 40 s each on 8 vCPUs (AMD EPYC, AMD EPYC 9755).", "r²SCAN+rVV10 search for saddles and their ends in the DFT code, with the learned potential PET-MAD choosing the steps (113 atoms): 1,769 s on 16 vCPUs (AMD EPYC).", "rev-vdW-DF2 single point of a molecule in the DFT code, with a search for lower electronic states, 4 runs (2 to 5 atoms): 14 to 31 s each on 8 vCPUs (AMD EPYC).", "RPBE single point of a molecule in the DFT code, with a search for lower electronic states, 4 runs (2 to 5 atoms): 8 to 21 s each on 8 vCPUs (AMD EPYC).", "HSE06-D3(BJ) single point of a molecule in the DFT code, with a search for lower electronic states, 4 runs (2 to 5 atoms): 13 to 81 s each on 8 vCPUs (AMD EPYC, Intel Xeon).", "ωB97M-V single point of a molecule in the DFT code, with a search for lower electronic states, 4 runs (2 to 5 atoms): 36 to 93 s each on 8 vCPUs (AMD EPYC).", "rev-vdW-DF2 single point, with a search for lower electronic states, 4 runs (108 to 113 atoms): 59 to 142 s each on 16 vCPUs (AMD EPYC 9755, Intel Xeon).", "RPBE single point, with a search for lower electronic states, 4 runs (108 to 113 atoms): 20 to 72 s each on 16 vCPUs (AMD EPYC, AMD EPYC 9755, Intel Xeon, Intel Xeon 6975P-C).", "HSE06-D3(BJ) single point, with a search for lower electronic states, 2 runs (108 to 111 atoms): 215 to 575 s each on 16 vCPUs (Intel Xeon).", "ωB97M-V single point, with a search for lower electronic states, 2 runs (108 to 111 atoms): 894 to 1,225 s each on 16 vCPUs (Intel Xeon).", "rev-vdW-DF2 single points on 5 structures in the DFT code, with a search for lower electronic states (113 atoms): 209 s on 16 vCPUs (AMD EPYC).", "RPBE single points on 5 structures in the DFT code, with a search for lower electronic states (113 atoms): 146 s on 16 vCPUs (AMD EPYC).", "HSE06-D3(BJ) single points on 5 structures in the DFT code, with a search for lower electronic states (113 atoms): 69 s on one H100.", "ωB97M-V single points on 5 structures in the DFT code, with a search for lower electronic states (113 atoms): 137 s on one H100.", "r²SCAN+rVV10 force constants by finite differences in the DFT code, 7 runs (108 to 113 atoms): 330 to 1,089 s each on 16 vCPUs (AMD EPYC, Intel Xeon, Intel Xeon 6975P-C).", "r²SCAN+rVV10 force constants by finite differences in the DFT code, 2 runs (2 to 5 atoms): 41 to 152 s each on 8 vCPUs (AMD EPYC).", "HSE06-D3(BJ) single point, with a search for lower electronic states, 2 runs (108 to 113 atoms): 13 to 14 s each on one H100.", "ωB97M-V single point, with a search for lower electronic states, 2 runs (108 to 113 atoms): 31 to 32 s each on one H100.", "search for bound states with the learned potential PET-MAD and D3(BJ) (113 atoms): 371 s on 16 vCPUs (AMD EPYC).", "search for low forms with the learned potential PET-MAD and D3(BJ), 5 runs (104 to 111 atoms): 607 to 4,035 s each on 16 vCPUs (AMD EPYC, Intel Xeon).", "search for low forms with the learned potential PET-MAD and D3(BJ) (108 atoms): 3,454 s on 32 vCPUs (AMD EPYC).", "r²SCAN+rVV10 relaxation of a molecule in the DFT code, with the learned potential OrbMol-v2 choosing the steps, 2 runs (2 to 5 atoms): 12 to 16 s each on 16 vCPUs (AMD EPYC)."]}